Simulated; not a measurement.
{"step": "HCOOH* + Cl* → HCOO* + HCl*", "face": "Rh(100)", "about": "Part of a network of reactions for the thermal atomic layer deposition of Rh on itself. The slab was cut from the crystal at rev-vdW-DF2's lattice (a = 3.811 Å), and is 7.6 Å thick, with its lowest 60% of atoms held. In rev-vdW-DF2 its surface energy is 14% above that of the lowest face that was tried, (111). In rev-vdW-DF2's tests of this slab with Cl, CO and an adatom, a finer k-mesh than the energies' moved an energy of adsorption by up to 0.01 eV (0.6%), a wider cell (where the site was the same) by 0.007 eV (0.4%), and more held layers by 0.02 eV (1.1%), where the percentages are of those energies' mean size.", "method": "Plane-wave PAW DFT in our DFT code. rev-vdW-DF2 made the structures and vibrations, from starts that learned potentials proposed, and r²SCAN+rVV10, optB88-vdW and RPBE are single points on those structures. optB88-vdW is close kin to rev-vdW-DF2, so their agreement shows little, and RPBE has no dispersion, so it binds large fragments too weakly. A star marks what is adsorbed. Each fragment is alone in its cell on a clean face, where a film that grows is crowded and rough. Energies are electronic, with no zero-point energy unless they say so. The slab is Rh80, with its lowest 48 atoms held, in a cell of 1.16 nm² by 25 Å, with a dipole correction. Its k-mesh is 2×2 shifted for structures and 3×3 for energies, which are extrapolated from a Gaussian smearing of 0.2 eV. Each energy had a search for lower electronic states. rev-vdW-DF2's also tested for a magnet, and the other methods have spin only where it found one. Wavenumbers are with the slab held still, so by the reduced mass the stretch of a bond to one of its atoms is too low, by up to about half where that atom is much the lighter. Reactants and products are each at their lowest found, and apart, from runs that aren't among those timed here. Atoms count as bonded within 1.22 times the sum of their covalent radii plus 0.1 Å, and hollows of different stacking aren't told apart.", "search": "The learned potential PET-MAD began 36 scans and 80 guesses with the bonds half made, and refined the lowest. DFT tried 1 of the lowest paths, and a lower one may exist. Moves between sites and conformers are taken to be faster than the step. One calculator jumped between all these structures, which is the likely cause of any warning on its trajectory's energy.", "known_errors": ["Against 15 barriers of small molecules on Ru, Rh, Ir and NiAl, derived from measurements (three are those of functionals that match molecular beams, one of them RPBE), the mean absolute error was 0.41 eV (46% of the mean size) in rev-vdW-DF2, 0.50 (55%) in r²SCAN+rVV10, 0.35 (39%) in optB88-vdW and 0.16 (18%) in RPBE. On average rev-vdW-DF2 put the 7 from the gas 0.56 eV (77%) too low, the 5 splittings on the surface 0.29 eV (31%) too low and the 3 recombinations 0.28 eV (22%) too high. In rev-vdW-DF2, 29 differences between them of over 0.2 eV (0.87 on average) were 58% off, and 86% had the right sign. So rev-vdW-DF2 missed our pass mark (0.2 eV and 25%, with differences under 50% off and 85% right in sign). RPBE met it. Trends between faces are barely tested. No measured case had a halogen, a precursor or a large ligand, or was on Mo or a silicide.", "A random 162 steps were searched again on PET-MAD alone, about three times as hard and from another seed. In rev-vdW-DF2 its top was over 0.1 eV lower (about 14% of a typical barrier) in 24, and that much higher in 11. Only 10 of the lower ones were converged saddles that lead to the products, and those were at most 0.5 eV lower.", "As a test of the program alone, VASP made r²SCAN+rVV10 single points on the same structures for 1099 steps of smaller fragments without spin. Its barriers differed from our DFT code's by a mean 0.004 eV (0.6% of their mean size), and by at most 0.03."], "outcome": "On the lowest proposed path DFT found no saddle, and its products relaxed straight back to the reactants. The path may rise further, so the barrier is a lower bound for it. The top is no stationary point: DFT relaxed it with its reacting coordinates held where PET-MAD's path was highest, and with springs on any other bond within the adsorbate that was about to part.", "in_rev-vdW-DF2": {"apart": {"HCOOH*": "O to 1 Rh", "Cl*": "Cl to 4 Rh", "HCOO*": "O to 1 Rh (×2)"}, "along_the_path": {"before": {"eV_against_the_top_on_the_structures_mesh": -0.6, "parting_O4–H5_Å": 1.01, "forming_H5–Cl6_Å": 2.08, "bonded": "O to 1 Rh (×2); Cl to 2 Rh"}, "top": {"eV_against_the_top_on_the_structures_mesh": 0.0, "parting_O4–H5_Å": 2.62, "forming_H5–Cl6_Å": 1.27, "bonded": "O to 1 Rh (×2); Cl to 1 Rh"}}, "at_the_top": {"bonds_to_the_slab_Å": {"O1–Rh(s)": [2.09], "O4–Rh(s)": [2.11], "Cl6–Rh(s)": [2.56]}, "own_bonds_Å": {"O1–C2": 1.26, "C2–H3": 1.11, "C2–O4": 1.27, "H5–Cl6": 1.27}, "bader_charge_e": -0.5, "bader_charges_e": {"O1": -1.1, "C2": 1.58, "H3": 0.07, "O4": -1.11, "H5": 0.3, "Cl6": -0.24}, "work_function_eV": {"clean": 5.37, "with_it": 4.76}, "d_band_centre_of_the_bonded_atoms_when_clean_eV": -1.69, "largest_move_of_a_slab_atom_Å": 0.1, "wavenumbers_cm-1": "445i 193i 43 60 82 105 116 135 298 300 327 734 958 1297 1323 1492 2932 2958", "structure_Å": "O1 0.00 0.00 2.15; C2 -1.13 -0.09 2.71; H3 -1.11 -0.19 3.81; O4 -2.27 -0.09 2.16; H5 -3.34 2.18 2.92; Cl6 -2.69 3.23 2.60; Rh(s) 0.23 0.16 0.08; Rh(s) -2.55 0.13 0.09; Rh(s) -2.51 2.86 0.07"}}, "notes": ["HCl* has no energy, as it relaxed to Cl* + H*."], "doubts": ["Some of these results are doubtful; see the notes after them."], "notes_on_the_results": {"doubts": ["No minimum was found for HCl on this face, so the barrier leaves out the products. With HCl as a gas they lie 1.40 eV above the reactants in rev-vdW-DF2, and 0.37 eV above this top, so freeing it takes at least that much more."]}, "run_times": ["a search for a fragment's poses with the learned potential PET-MAD (85 atoms): 1,050 s on 16 vCPUs (Intel Xeon).", "a search for a step's saddles with the learned potential PET-MAD (86 atoms): 1,403 s on 16 vCPUs (Intel Xeon).", "rev-vdW-DF2 search for a saddle and its ends in our DFT code, with the learned potential PET-MAD choosing the steps (86 atoms): 1,676 s on 16 vCPUs (Intel Xeon).", "rev-vdW-DF2 relaxation of a slab in our DFT code (80 atoms): 67 s on 16 vCPUs (Intel Xeon).", "rev-vdW-DF2 single point on a slab in our DFT code, with a search for lower electronic states, 3 runs (80 to 86 atoms): 36 to 509 s each on 16 vCPUs (AMD EPYC).", "r²SCAN+rVV10 single point on a slab in our DFT code, with a search for lower electronic states, 2 runs (80 to 86 atoms): 157 to 242 s each on 16 vCPUs (AMD EPYC).", "optB88-vdW single point on a slab in our DFT code, with a search for lower electronic states, 2 runs (80 to 86 atoms): 65 to 129 s each on 16 vCPUs (AMD EPYC, Intel Xeon).", "RPBE single point on a slab in our DFT code, with a search for lower electronic states, 2 runs (80 to 86 atoms): 56 to 153 s each on 16 vCPUs (AMD EPYC, Intel Xeon).", "rev-vdW-DF2 force constants of an adsorbate by finite differences in our DFT code (86 atoms): 2,012 s on 16 vCPUs (Intel Xeon)."]}